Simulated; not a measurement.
{"formula": "SbTeSe3", "space_group": "P2_1/m", "property": "Mössbauer parameters", "of": {"nucleus": "121Sb"}, "method": {"name": "r²SCAN+rVV10", "program": "dft", "known_error": "In our tests its isomer shifts missed 16 measured ones by 0.5 mm/s on average, and its quadrupole couplings missed 83 measured ones of various elements, three of them Sb's, by 10% in the median."}, "notes": ["The parameters are for atoms at rest. Velocities are for the γ ray of 37.13 keV. The coupling is eQVzz, for the ground level's tabulated quadrupole moment Q of −543 mb (Stone, IAEA, INDC(NDS)-0833, 2021).", "The isomer shift is against InSb, from the density at the nucleus by a straight line that is fitted to the measured shifts of 16 sites. In our tests that line put InSb itself at +0.47 mm/s, and not at zero. How well it ranks similar crystals hasn't been tested.", "Spin–orbit coupling is left out, which can move the gradients at and beside Sb and Te. In our tests it moved some heavy elements' by next to nothing, and Bi's in Bi₂Se₃ by over half."], "structure": {"cell": {"a": 6.328, "b": 4.156, "c": 11.437, "beta": 97.55}, "sites": [["Sb", "2e", 0.257, 0.25, 0.0108], ["Te", "2e", 0.3717, 0.25, 0.3581], ["Se", "2e", 0.5635, 0.25, 0.834], ["Se", "2e", 0.7341, 0.25, 0.4579], ["Se", "2e", 0.9243, 0.25, 0.1348]], "relaxed_in": "r²SCAN+rVV10", "starting_structure": "a calculated one from the Alexandria database"}, "values": {"sites": {"Sb": {"isomer_shift_mm_per_s": -5.04, "quadrupole_coupling_mm_per_s": 2.95, "Vzz_1e21_V_per_m2": -6.72, "asymmetry": 0.22, "Vzz_axis": "along a"}}}, "ground_state": {"method": "r²SCAN+rVV10", "program": "dft", "energy_above_hull_meV_per_atom": 109, "magnetic_order": "none"}, "notes_on_the_results": {"notes": ["By Löwdin's projections, Sb's valence shell holds 1.83 s and 2.55 p electrons, of which the p orbital along the axis of Vzz holds 0.89 electrons, and the two across it 0.83 each on average. These counts move charge from anions to cations, so they compare only between sites with like neighbours, and to about 0.03 electron. In our tests an imbalance of under 0.2 electron followed the gradient poorly. In a few test crystals an s electron was worth about −19 mm/s of shift, and a p electron +1."]}, "run_times": {"this_property": ["r²SCAN+rVV10 single point with electric field gradients, 2 runs (10 atoms): 14 s (640 k-points) and 36 s (1,300 k-points) on 16 vCPUs (AMD EPYC).", "r²SCAN+rVV10 single point (10 atoms, 288 k-points): 17 s on 16 vCPUs (AMD EPYC).", "Together these used 18 vCPU-minutes."]}}